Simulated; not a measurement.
{"series": "Light impurities in HfN, between the sites", "what_changes": "the guest", "about": "These values are gathered from the members' own records, and the series may have further members that aren't given here. A pair of members is compared in the methods that have both. The methods disagree on it if two put it in opposite orders, each by more than any stated margin, and it's otherwise too close to tell if one is within that margin. Signs are counted likewise. A percentage is null where the mean size is within the margin. Agreement between methods doesn't show that they're right.", "quantities": [{"quantity": "the static solution energy from the guest's element, in eV", "methods_and_checks": ["Calculated in VASP, in an ideal crystal, at r²SCAN's structures, which began from learned potentials' searches. The other methods are single points. We found no sound measurement for this sort of guest and host, so these values are unchecked."], "members": [{"member": "H", "note": "The guest's element is taken as H₂ gas.", "r²SCAN": 1.43, "r²SCAN+rVV10": 1.41, "PBEsol": 1.43, "RPBE": 1.56}, {"member": "He", "note": "The guest's element is taken as He gas.", "r²SCAN": 4.36, "r²SCAN+rVV10": 4.35, "PBEsol": 4.3, "RPBE": 4.49}, {"member": "B", "note": "The guest's element is taken as α-rhombohedral B.", "r²SCAN": 3.43, "r²SCAN+rVV10": 3.53, "PBEsol": 3.81, "RPBE": 3.25}, {"member": "C", "note": "The guest's element is taken as diamond, which is not its standard state. In its lowest form the guest has taken a host atom's site, and pushed that atom out.", "r²SCAN": 4.04, "r²SCAN+rVV10": 4.16, "PBEsol": 4.42, "RPBE": 3.93}, {"member": "O", "note": "The guest's element is taken as O₂ gas.", "r²SCAN": -0.76, "r²SCAN+rVV10": -0.81, "PBEsol": -0.27, "RPBE": -0.15}, {"member": "F", "note": "The guest's element is taken as F₂ gas.", "r²SCAN": 0.09, "r²SCAN+rVV10": 0.04, "PBEsol": 0.61, "RPBE": 0.75}, {"member": "P", "note": "The guest's element is taken as P₂ gas, which is not its standard state. In its lowest form the guest has taken a host atom's site, and pushed that atom out. Its own record lists a doubt.", "r²SCAN": 5.28, "r²SCAN+rVV10": 5.2, "PBEsol": 5.26, "RPBE": 5.25}, {"member": "S", "note": "The guest's element is taken as S₂ gas, which is not its standard state. In its lowest form the guest has taken a host atom's site, and pushed that atom out. In the lowest interstitial at least one of the host's atoms has left its own site, which may take a high barrier. The values assume that such an atom stays near, though it may go off altogether and leave the guest with a vacancy. By the quicker settings, the guest in the undisturbed crystal lies about 3.2 eV higher, and would have a higher solution energy, a stronger binding to vacancies and perhaps a lower barrier, by up to that much. Its own record lists a doubt.", "r²SCAN": 5.14, "r²SCAN+rVV10": 5.09, "PBEsol": 5.29, "RPBE": 5.17}, {"member": "Cl", "note": "The guest's element is taken as Cl₂ gas. In its lowest form the guest has taken a host atom's site, and pushed that atom out. Its own record lists a doubt.", "r²SCAN": 7.41, "r²SCAN+rVV10": 7.34, "PBEsol": 7.54, "RPBE": 7.48}, {"member": "Ar", "note": "The guest's element is taken as Ar gas. Its own record lists a doubt.", "r²SCAN": 13.87, "r²SCAN+rVV10": 13.82, "PBEsol": 13.62, "RPBE": 13.73}, {"member": "Br", "note": "The guest's element is taken as Br₂ gas, which is not its standard state. In its lowest form the guest has taken a host atom's site, and pushed that atom out. Its own record lists a doubt.", "r²SCAN": 10.1, "r²SCAN+rVV10": 10.04, "PBEsol": 10.06, "RPBE": 9.99}, {"member": "I", "note": "The guest's element is taken as I₂ gas, which is not its standard state. In its lowest form the guest has taken a host atom's site, and pushed that atom out. In the lowest interstitial at least one of the host's atoms has left its own site, which may take a high barrier. The values assume that such an atom stays near, though it may go off altogether and leave the guest with a vacancy. Its own record lists a doubt.", "r²SCAN": 14.25, "r²SCAN+rVV10": 14.2, "PBEsol": 13.99, "RPBE": 13.69}], "agreement": {"margin": 0.03, "all methods": {"on_each_member's_sign": {"agree": 12, "disagree": 0}, "on_each_pair's_order": {"agree": 63, "disagree": 2, "too_close_to_tell": 1}}, "r²SCAN+rVV10 against r²SCAN": {"on_each_member's_sign": {"agree": 12, "disagree": 0}, "on_each_pair's_order": {"agree": 66, "disagree": 0}, "mean_difference": -0.0225, "mean_absolute_difference_as_percent_of_the_mean_size": 1.0, "mean_absolute_difference_in_changes_between_members_as_percent_of_their_mean_size": 1.1}, "PBEsol against r²SCAN": {"on_each_member's_sign": {"agree": 12, "disagree": 0}, "on_each_pair's_order": {"agree": 64, "disagree": 1, "too_close_to_tell": 1}, "mean_difference": 0.118, "mean_absolute_difference_as_percent_of_the_mean_size": 3.8, "mean_absolute_difference_in_changes_between_members_as_percent_of_their_mean_size": 5.6}, "RPBE against r²SCAN": {"on_each_member's_sign": {"agree": 12, "disagree": 0}, "on_each_pair's_order": {"agree": 65, "disagree": 1}, "mean_difference": 0.0417, "mean_absolute_difference_as_percent_of_the_mean_size": 3.9, "mean_absolute_difference_in_changes_between_members_as_percent_of_their_mean_size": 6.5}}}, {"quantity": "the static migration barrier in the easiest direction, in eV", "methods_and_checks": [{"for": ["H"], "about": "Calculated in VASP, in an ideal crystal, at r²SCAN's structures, which began from learned potentials' searches. The other methods are single points. A check against measurements of hydrogen in compounds had too few cases for a verdict."}, {"for": ["He", "F", "P", "S", "Cl", "Ar", "Br", "I"], "about": "Calculated in VASP, in an ideal crystal, at r²SCAN's structures, which began from learned potentials' searches. The other methods are single points. We found no sound measurement for this sort of guest and host, so these values are unchecked."}, {"for": ["B", "C", "O"], "about": "Calculated in VASP, in an ideal crystal, at r²SCAN's structures, which began from learned potentials' searches. The other methods are single points. A check against measurements of B, C, N or O in compounds had too few cases for a verdict."}], "members": [{"member": "H", "r²SCAN": 1.44, "r²SCAN+rVV10": 1.47, "PBEsol": 1.46, "RPBE": 1.33}, {"member": "He", "note": "With vacancies in equilibrium, r²SCAN has at most about 10^-17 of the guests as interstitials at 400 °C.", "r²SCAN": 1.11, "r²SCAN+rVV10": 1.15, "PBEsol": 1.12, "RPBE": 1.0}, {"member": "B", "note": "With vacancies in equilibrium, r²SCAN has at most about 10^-11 of the guests as interstitials at 400 °C. Its own record lists a doubt.", "r²SCAN": 3.49, "r²SCAN+rVV10": 3.46, "PBEsol": 2.99, "RPBE": 3.22}, {"member": "C", "note": "In its lowest form the guest has taken a host atom's site, and pushed that atom out. With vacancies in equilibrium, r²SCAN has at most about 10^-21 of the guests as interstitials at 400 °C.", "r²SCAN": 2.45, "r²SCAN+rVV10": 2.43, "PBEsol": 2.36, "RPBE": 2.24}, {"member": "O", "note": "With vacancies in equilibrium, r²SCAN has at most about 10^-2 of the guests as interstitials at 400 °C.", "r²SCAN": 2.46, "r²SCAN+rVV10": 2.51, "PBEsol": 2.5, "RPBE": 2.24}, {"member": "F", "note": "With vacancies in equilibrium, r²SCAN has at most about 10^-2 of the guests as interstitials at 400 °C.", "r²SCAN": 1.86, "r²SCAN+rVV10": 1.93, "PBEsol": 1.94, "RPBE": 1.61}, {"member": "P", "note": "In its lowest form the guest has taken a host atom's site, and pushed that atom out. With vacancies in equilibrium, r²SCAN has at most about 10^-18 of the guests as interstitials at 400 °C. Its own record lists a doubt.", "r²SCAN": 3.19, "r²SCAN+rVV10": 3.22, "PBEsol": 2.97, "RPBE": 2.88}, {"member": "S", "note": "In its lowest form the guest has taken a host atom's site, and pushed that atom out. In the lowest interstitial at least one of the host's atoms has left its own site, which may take a high barrier. The values assume that such an atom stays near, though it may go off altogether and leave the guest with a vacancy. By the quicker settings, the guest in the undisturbed crystal lies about 3.2 eV higher, and would have a higher solution energy, a stronger binding to vacancies and perhaps a lower barrier, by up to that much. With vacancies in equilibrium, r²SCAN has at most about 10^-17 of the guests as interstitials at 400 °C. Its own record lists a doubt.", "r²SCAN": 3.36, "r²SCAN+rVV10": 3.41, "PBEsol": 3.2, "RPBE": 2.95}, {"member": "Cl", "note": "In its lowest form the guest has taken a host atom's site, and pushed that atom out. With vacancies in equilibrium, r²SCAN has at most about 10^-19 of the guests as interstitials at 400 °C. Its own record lists a doubt.", "r²SCAN": 2.02, "r²SCAN+rVV10": 2.07, "PBEsol": 1.94, "RPBE": 1.74}, {"member": "Ar", "note": "With vacancies in equilibrium, r²SCAN has at most about 10^-49 of the guests as interstitials at 400 °C. Its own record lists a doubt.", "r²SCAN": 2.17, "r²SCAN+rVV10": 2.14, "PBEsol": 1.73, "RPBE": 1.93}, {"member": "Br", "note": "In its lowest form the guest has taken a host atom's site, and pushed that atom out. With vacancies in equilibrium, r²SCAN has at most about 10^-28 of the guests as interstitials at 400 °C. Its own record lists a doubt.", "r²SCAN": 2.73, "r²SCAN+rVV10": 2.8, "PBEsol": 2.63, "RPBE": 2.33}, {"member": "I", "note": "In its lowest form the guest has taken a host atom's site, and pushed that atom out. In the lowest interstitial at least one of the host's atoms has left its own site, which may take a high barrier. The values assume that such an atom stays near, though it may go off altogether and leave the guest with a vacancy. With vacancies in equilibrium, r²SCAN has at most about 10^-41 of the guests as interstitials at 400 °C. Its own record lists a doubt.", "r²SCAN": 3.53, "r²SCAN+rVV10": 3.57, "PBEsol": 3.48, "RPBE": 3.23}], "agreement": {"margin": 0.03, "all methods": {"on_each_member's_sign": {"agree": 12, "disagree": 0}, "on_each_pair's_order": {"agree": 59, "disagree": 3, "too_close_to_tell": 4}}, "r²SCAN+rVV10 against r²SCAN": {"on_each_member's_sign": {"agree": 12, "disagree": 0}, "on_each_pair's_order": {"agree": 65, "disagree": 0, "too_close_to_tell": 1}, "mean_difference": 0.0292, "mean_absolute_difference_as_percent_of_the_mean_size": 1.7, "mean_absolute_difference_in_changes_between_members_as_percent_of_their_mean_size": 4.2}, "PBEsol against r²SCAN": {"on_each_member's_sign": {"agree": 12, "disagree": 0}, "on_each_pair's_order": {"agree": 60, "disagree": 3, "too_close_to_tell": 3}, "mean_difference": -0.124, "mean_absolute_difference_as_percent_of_the_mean_size": 6.0, "mean_absolute_difference_in_changes_between_members_as_percent_of_their_mean_size": 21.2}, "RPBE against r²SCAN": {"on_each_member's_sign": {"agree": 12, "disagree": 0}, "on_each_pair's_order": {"agree": 64, "disagree": 0, "too_close_to_tell": 2}, "mean_difference": -0.259, "mean_absolute_difference_as_percent_of_the_mean_size": 10.4, "mean_absolute_difference_in_changes_between_members_as_percent_of_their_mean_size": 11.3}}}, {"quantity": "log₁₀ of a lone interstitial's diffusivity in m²/s, in the fastest direction at 400 °C, by transition-state theory with the guest's own vibrations", "methods_and_checks": [{"for": ["H"], "about": "Calculated in VASP, in an ideal crystal, at r²SCAN's structures, which began from learned potentials' searches. The other methods are single points. A check against measurements of hydrogen in compounds had too few cases for a verdict."}, {"for": ["He", "F", "P", "S", "Cl", "Ar", "Br", "I"], "about": "Calculated in VASP, in an ideal crystal, at r²SCAN's structures, which began from learned potentials' searches. The other methods are single points. We found no sound measurement for this sort of guest and host, so these values are unchecked."}, {"for": ["B", "C", "O"], "about": "Calculated in VASP, in an ideal crystal, at r²SCAN's structures, which began from learned potentials' searches. The other methods are single points. A check against measurements of B, C, N or O in compounds had too few cases for a verdict."}], "members": [{"member": "H", "r²SCAN": -16.8, "r²SCAN+rVV10": -17.0, "PBEsol": -16.9, "RPBE": -15.9}, {"member": "He", "note": "With vacancies in equilibrium, r²SCAN has at most about 10^-17 of the guests as interstitials at 400 °C.", "r²SCAN": -14.5, "r²SCAN+rVV10": -14.8, "PBEsol": -14.6, "RPBE": -13.7}, {"member": "B", "note": "With vacancies in equilibrium, r²SCAN has at most about 10^-11 of the guests as interstitials at 400 °C. Its own record lists a doubt.", "r²SCAN": -32.4, "r²SCAN+rVV10": -32.2, "PBEsol": -29.0, "RPBE": -30.4}, {"member": "C", "note": "In its lowest form the guest has taken a host atom's site, and pushed that atom out. With vacancies in equilibrium, r²SCAN has at most about 10^-21 of the guests as interstitials at 400 °C.", "r²SCAN": -25.3, "r²SCAN+rVV10": -25.2, "PBEsol": -24.6, "RPBE": -23.8}, {"member": "O", "note": "With vacancies in equilibrium, r²SCAN has at most about 10^-2 of the guests as interstitials at 400 °C.", "r²SCAN": -24.0, "r²SCAN+rVV10": -24.4, "PBEsol": -24.3, "RPBE": -22.3}, {"member": "F", "note": "With vacancies in equilibrium, r²SCAN has at most about 10^-2 of the guests as interstitials at 400 °C.", "r²SCAN": -20.1, "r²SCAN+rVV10": -20.6, "PBEsol": -20.6, "RPBE": -18.1}, {"member": "P", "note": "In its lowest form the guest has taken a host atom's site, and pushed that atom out. With vacancies in equilibrium, r²SCAN has at most about 10^-18 of the guests as interstitials at 400 °C. Its own record lists a doubt.", "r²SCAN": -30.3, "r²SCAN+rVV10": -30.5, "PBEsol": -28.6, "RPBE": -27.9}, {"member": "S", "note": "In its lowest form the guest has taken a host atom's site, and pushed that atom out. In the lowest interstitial at least one of the host's atoms has left its own site, which may take a high barrier. The values assume that such an atom stays near, though it may go off altogether and leave the guest with a vacancy. By the quicker settings, the guest in the undisturbed crystal lies about 3.2 eV higher, and would have a higher solution energy, a stronger binding to vacancies and perhaps a lower barrier, by up to that much. With vacancies in equilibrium, r²SCAN has at most about 10^-17 of the guests as interstitials at 400 °C. Its own record lists a doubt.", "r²SCAN": -32.6, "r²SCAN+rVV10": -33.0, "PBEsol": -31.4, "RPBE": -29.6}, {"member": "Cl", "note": "In its lowest form the guest has taken a host atom's site, and pushed that atom out. With vacancies in equilibrium, r²SCAN has at most about 10^-19 of the guests as interstitials at 400 °C. Its own record lists a doubt.", "r²SCAN": -22.3, "r²SCAN+rVV10": -22.6, "PBEsol": -21.7, "RPBE": -20.2}, {"member": "Ar", "note": "With vacancies in equilibrium, r²SCAN has at most about 10^-49 of the guests as interstitials at 400 °C. Its own record lists a doubt.", "r²SCAN": -22.9, "r²SCAN+rVV10": -22.9, "PBEsol": -20.0, "RPBE": -21.2}, {"member": "Br", "note": "In its lowest form the guest has taken a host atom's site, and pushed that atom out. With vacancies in equilibrium, r²SCAN has at most about 10^-28 of the guests as interstitials at 400 °C. Its own record lists a doubt.", "r²SCAN": -27.6, "r²SCAN+rVV10": -28.2, "PBEsol": -26.9, "RPBE": -24.7}, {"member": "I", "note": "In its lowest form the guest has taken a host atom's site, and pushed that atom out. In the lowest interstitial at least one of the host's atoms has left its own site, which may take a high barrier. The values assume that such an atom stays near, though it may go off altogether and leave the guest with a vacancy. With vacancies in equilibrium, r²SCAN has at most about 10^-41 of the guests as interstitials at 400 °C. Its own record lists a doubt.", "r²SCAN": -33.5, "r²SCAN+rVV10": -33.9, "PBEsol": -33.1, "RPBE": -31.0}], "agreement": {"margin": 0.3, "all methods": {"on_each_member's_sign": {"agree": 12, "disagree": 0}, "on_each_pair's_order": {"agree": 62, "disagree": 3, "too_close_to_tell": 1}}, "r²SCAN+rVV10 against r²SCAN": {"on_each_member's_sign": {"agree": 12, "disagree": 0}, "on_each_pair's_order": {"agree": 64, "disagree": 0, "too_close_to_tell": 2}, "mean_difference": -0.25, "mean_absolute_difference_as_percent_of_the_mean_size": 1.2, "mean_absolute_difference_in_changes_between_members_as_percent_of_their_mean_size": 3.8}, "PBEsol against r²SCAN": {"on_each_member's_sign": {"agree": 12, "disagree": 0}, "on_each_pair's_order": {"agree": 62, "disagree": 2, "too_close_to_tell": 2}, "mean_difference": 0.883, "mean_absolute_difference_as_percent_of_the_mean_size": 4.2, "mean_absolute_difference_in_changes_between_members_as_percent_of_their_mean_size": 18.6}, "RPBE against r²SCAN": {"on_each_member's_sign": {"agree": 12, "disagree": 0}, "on_each_pair's_order": {"agree": 65, "disagree": 0, "too_close_to_tell": 1}, "mean_difference": 1.96, "mean_absolute_difference_as_percent_of_the_mean_size": 7.8, "mean_absolute_difference_in_changes_between_members_as_percent_of_their_mean_size": 10.9}}}]}